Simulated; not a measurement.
{"series": "Core levels of β-Ga₂O₃(010)", "what_changes": "how the surface is ended", "about": "These values are gathered from the members' own records, and the series may have further members that aren't given here. A pair of members is compared in the methods that have both. The methods disagree on it if two put it in opposite orders, each by more than any stated margin, and it's otherwise too close to tell if one is within that margin. Signs are counted likewise. A percentage is null where the mean size is within the margin. Agreement between methods doesn't show that they're right.", "quantities": [{"quantity": "shift from the substrate's own line, of a top atom of the substrate's anion, in eV", "methods_and_checks": ["Plane-wave PAW DFT in VASP 6.6.1, as the difference of total energies with and without a core hole, corrected on a surface for the hole's periodic images. Each functional takes the same structure, which r²SCAN+rVV10 in our DFT code relaxed, mostly from a learned potential's proposal. Each element's binding energies are tied to one measured line, so the functionals' agreement on their size shows little, and it's their changes between members that test them. The runs have a frozen core, and on our test molecules r²SCAN's 2p shifts of Al, Si, P and S were on average 6 to 7% larger than all-electron PySCF's, by up to 0.6 eV, and some metals' were off by as large a share or more. A small shift whose initial- and final-state parts nearly cancel can be off by a larger one. A member with unlike atoms of an element gives the sort that its note names. Unless the quantity names an element, that atom can be of another element from one member to the next, as the one that binds comes first. Outside metals each face has its own zero, its vacuum level, so a change of binding energy between faces includes that of their potentials, and spectra wouldn't show it as it stands. Members can differ in their site and coverage, and their own records have the known errors."], "members": [{"member": "bare β-Ga₂O₃(010)", "note": "1s of O bonded to 2 Ga; its sort is unchecked against measurements", "r²SCAN": -0.86, "HSE06": -0.87, "PBEsol": -0.8}, {"member": "fluorinated β-Ga₂O₃(010), with 2.9 terminal F and 8.7 bridging F per nm²", "note": "1s of O bonded to 3 Ga; its sort is unchecked against measurements", "r²SCAN": -0.37, "HSE06": -0.39, "PBEsol": -0.33}, {"member": "hydroxylated β-Ga₂O₃(010), with 5.8 terminal OH and 5.8 bridging OH per nm²", "note": "1s of O bonded to H and Ga; the mean of 6 at 0.56 and 2 at 1.16 in r²SCAN; its sort is unchecked against measurements", "r²SCAN": 0.71, "HSE06": 0.68, "PBEsol": 0.69}], "agreement": {"margin": 0.1, "all methods": {"on_each_member's_sign": {"agree": 3, "disagree": 0}, "on_each_pair's_order": {"agree": 3, "disagree": 0}}, "HSE06 against r²SCAN": {"on_each_member's_sign": {"agree": 3, "disagree": 0}, "on_each_pair's_order": {"agree": 3, "disagree": 0}, "mean_difference": -0.02, "mean_absolute_difference_as_percent_of_the_mean_size": 3.1, "mean_absolute_difference_in_changes_between_members_as_percent_of_their_mean_size": 1.3}, "PBEsol against r²SCAN": {"on_each_member's_sign": {"agree": 3, "disagree": 0}, "on_each_pair's_order": {"agree": 3, "disagree": 0}, "mean_difference": 0.0267, "mean_absolute_difference_as_percent_of_the_mean_size": 6.2, "mean_absolute_difference_in_changes_between_members_as_percent_of_their_mean_size": 5.1}}}, {"quantity": "shift from the substrate's own line, of a top atom of the substrate's cation, metal or semiconductor, in eV", "methods_and_checks": ["Plane-wave PAW DFT in VASP 6.6.1, as the difference of total energies with and without a core hole, corrected on a surface for the hole's periodic images. Each functional takes the same structure, which r²SCAN+rVV10 in our DFT code relaxed, mostly from a learned potential's proposal. Each element's binding energies are tied to one measured line, so the functionals' agreement on their size shows little, and it's their changes between members that test them. The runs have a frozen core, and on our test molecules r²SCAN's 2p shifts of Al, Si, P and S were on average 6 to 7% larger than all-electron PySCF's, by up to 0.6 eV, and some metals' were off by as large a share or more. A small shift whose initial- and final-state parts nearly cancel can be off by a larger one. A member with unlike atoms of an element gives the sort that its note names. Unless the quantity names an element, that atom can be of another element from one member to the next, as the one that binds comes first. Outside metals each face has its own zero, its vacuum level, so a change of binding energy between faces includes that of their potentials, and spectra wouldn't show it as it stands. Members can differ in their site and coverage, and their own records have the known errors."], "members": [{"member": "bare β-Ga₂O₃(010)", "note": "2p3/2 of Ga bonded to 3 O; its sort is unchecked against measurements", "r²SCAN": 0.5, "HSE06": 0.51, "PBEsol": 0.5}, {"member": "fluorinated β-Ga₂O₃(010), with 2.9 terminal F and 8.7 bridging F per nm²", "note": "2p3/2 of Ga bonded to 2 O and 3 F; its sort is unchecked against measurements", "r²SCAN": 1.01, "HSE06": 1.05, "PBEsol": 0.94}, {"member": "hydroxylated β-Ga₂O₃(010), with 5.8 terminal OH and 5.8 bridging OH per nm²", "note": "2p3/2 of Ga bonded to 4 O; only the highest 4 of the 8 such atoms; its sort is unchecked against measurements", "r²SCAN": 0.03, "HSE06": -0.01, "PBEsol": 0.07}], "agreement": {"margin": 0.1, "all methods": {"on_each_member's_sign": {"agree": 2, "disagree": 0, "too_close_to_tell": 1}, "on_each_pair's_order": {"agree": 3, "disagree": 0}}, "HSE06 against r²SCAN": {"on_each_member's_sign": {"agree": 2, "disagree": 0, "too_close_to_tell": 1}, "on_each_pair's_order": {"agree": 3, "disagree": 0}, "mean_difference": 0.00333, "mean_absolute_difference_as_percent_of_the_mean_size": 5.8, "mean_absolute_difference_in_changes_between_members_as_percent_of_their_mean_size": 8.2}, "PBEsol against r²SCAN": {"on_each_member's_sign": {"agree": 2, "disagree": 0, "too_close_to_tell": 1}, "on_each_pair's_order": {"agree": 3, "disagree": 0}, "mean_difference": -0.01, "mean_absolute_difference_as_percent_of_the_mean_size": 7.1, "mean_absolute_difference_in_changes_between_members_as_percent_of_their_mean_size": 11.2}}}]}